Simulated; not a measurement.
{"formula": "YCo3Al2", "space_group": "P6/mmm", "property": "plasma frequency and Fermi velocity", "method": {"name": "r²SCAN", "program": "The DFT code and BoltzTraP2 26.3.1", "known_error": "In our tests on 28 metals, its plasma frequencies missed the measured ones by 13% in the median and were mostly too high, most of all in the magnets Fe and FeSn, at 1.7 and 2.6 times the measured."}, "notes": ["BoltzTraP2 interpolated the bands from 585 irreducible k-points. The sums over the Fermi surface are at 300 K, without spin–orbit coupling. The plasma frequency is Drude's, unscreened. All electrons are taken to have one mean free path λ, which isn't calculated. Correlations that make electrons heavier are left out.", "These are the figures of the magnetic order that is given, and can change much with that order.", "The remaining notes are on the crystal's structure and ground state.", "r²SCAN puts the magnetic metals Cr, Fe and Co too low in energy beside many of their compounds, so one that has been made can seem unstable, most of all where that element is among its competing phases.", "r²SCAN can give a metal moments that are too large, or that the real one lacks, and can choose the wrong order."], "caution": "The crystal's structure or ground state is in some doubt; see the notes after the results.", "structure": {"cell": {"a": 5.186, "c": 3.799}, "sites": [["Y", "1a", 0, 0, 0], ["Co", "3g", 0.5, 0, 0.5], ["Al", "2c", "1/3", "2/3", 0]], "relaxed_in": "r²SCAN", "starting_structure": "a guess, made by putting other elements into a known structure and scaling its cell"}, "values": {"plasma_frequency_eV": 3.11, "rms_fermi_velocity_1e5_m_per_s": 2.99, "resistivity_times_mean_free_path_1e-16_ohm_m2": 17.5, "lowest_plasma_frequency_eV": 1.99, "highest_plasma_frequency_eV": 4.6, "resistivity_times_mean_free_path_along_best_axis_1e-16_ohm_m2": 9.36, "resistivity_times_mean_free_path_along_worst_axis_1e-16_ohm_m2": 30.8}, "ground_state": {"method": "r²SCAN", "program": "dft", "energy_above_hull_meV_per_atom": 89, "magnetic_order": "antiferromagnetic"}, "notes_on_the_results": {"notes": ["The plasma frequency is 1.99 eV in the ab plane and 4.60 along c, with a root mean square of 3.11. On their own k-mesh, these sums have 0.61 states per eV and atom at the Fermi level.", "The resistivity times λ is 30.8 × 10⁻¹⁶ Ω m² in the ab plane and 9.36 along c, with a harmonic mean of 17.5.", "The remaining notes are on the crystal's structure and ground state.", "The crystal's relaxation moved far from the starting structure.", "Another structure of this formula, one built by analogy with a form of YCo₃Ga₂, in space group P6/mmm too but with its atoms arranged differently, lies 39 meV per atom below the crystal."]}, "run_times": {"this_property": ["r²SCAN single point with band energies, 8 runs (12 atoms, 700 k-points, spin-polarised): from 11 s (bands at 48 k-points) to 46 s (bands at 320 k-points) on 16 vCPUs (AMD EPYC), summing to 3.7 min.", "BoltzTraP2, band interpolation and Boltzmann transport, 4 runs (12 atoms): from 5 s (24 bands, 48 irreducible k-points) to 12 s (22 bands, 585 irreducible k-points) on 4 vCPUs (AMD EPYC), summing to 30 s.", "Together these used 61 vCPU-minutes."]}}